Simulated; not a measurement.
{"formula": "FrPbAs", "space_group": "R3m", "property": "electric field gradients and quadrupole couplings", "method": {"name": "r²SCAN+rVV10", "program": "dft", "known_error": "In our tests on 74 crystals, 83 quadrupole couplings of various elements lay typically 10% from the measured ones, and within 25% four times in five, though small ones can be far off."}, "notes": ["The gradients are for atoms at rest. Vzz is the tensor's principal value of largest size. A coupling is the size of eQVzz/h, for the isotope's tabulated quadrupole moment Q (Stone, IAEA, INDC(NDS)-0833, 2021).", "Spin–orbit coupling is left out, which can move the gradients at and beside Pb. In our tests it moved some heavy elements' by next to nothing, and Bi's in Bi₂Se₃ by over half.", "We haven't compared a gradient at Fr and Pb with measurement, so the known error doesn't cover it.", "The remaining notes are on the crystal's structure and ground state.", "Nearly all the compounds of Fr from which the hull is built are copies of like elements' compounds, so a missing competing phase is likelier than usual.", "The ground state's two gaps alone don't show whether spin–orbit coupling has inverted the bands.", "Without spin–orbit coupling, the gap in r²SCAN+rVV10 of a compound of Pb, Bi or Po can be far wider than the real one, as it is in PbTe and Bi₂Te₃.", "With spin–orbit coupling a gap in r²SCAN+rVV10 is usually too narrow, unless the bands are inverted, so it needn't be nearer the real one than the gap without."], "values": {"sites": {"Fr": {"Vzz_1e21_V_per_m2": -22.3, "asymmetry": 0.0}, "Pb": {"Vzz_1e21_V_per_m2": -21.5, "asymmetry": 0.0}, "As": {"Vzz_1e21_V_per_m2": -8.31, "asymmetry": 0.0, "Vzz_axis": "along c", "isotope": "75As", "quadrupole_coupling_size_MHz": 62.5, "highest_NQR_line_MHz": 31.3}}}, "structure": {"cell": {"a": 4.355, "c": 20.867}, "sites": [["Fr", "3a", 0, 0, 0], ["Pb", "3a", 0, 0, 0.484], ["As", "3a", 0, 0, 0.2139]], "relaxed_in": "r²SCAN+rVV10", "starting_structure": "a guess, made by putting other elements into another crystal's structure, with its cell estimated from like compounds, by learned potentials and a fit to DFT's volumes"}, "ground_state": {"method": "r²SCAN+rVV10", "program": "dft", "energy_above_hull_meV_per_atom": 0, "magnetic_order": "none"}, "notes_on_the_results": {"notes": ["By Löwdin's projections, As's p orbital along the axis of Vzz holds 1.43 electrons, and the two across it 1.22 each on average. These counts move charge from anions to cations, so they compare only between sites with like neighbours, and to about 0.03 electron. In our tests such counts followed large changes of a gradient, but not always those of about 10%."]}, "run_times": {"this_property": ["r²SCAN+rVV10 single point with electric field gradients (3 atoms, 392 k-points): 35 s on 4 vCPUs (Intel Xeon).", "r²SCAN+rVV10 single point (3 atoms, 392 k-points): 34 s on 4 vCPUs (Intel Xeon).", "Together these used 4.6 vCPU-minutes."]}}